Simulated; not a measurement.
{"formula": "RbCd(NO2)3", "space_group": "R3", "property": "orbital make-up of the electronic states", "method": {"name": "r²SCAN, with Löwdin's projections of the states", "program": "our DFT code", "known_error": "In our tests on 61 crystals, our DFT code and VASP agreed within 0.05 eV on a centre and 1 point on a share nine times in ten, but another choice of orbitals often changes a share by 10 to 60% of itself, and typically moves a centre by 0.1 eV, or by 0.3 for an early metal's d and 0.7 for a metal's p."}, "notes": ["Our DFT code projects the states on free atoms' orbitals, made orthogonal by Löwdin's method, and our own script averages over energy, so counts and shares are approximate.", "A shell's centre is the mean energy of the middle 80% of its filled states, over all its element's atoms, and its marks are the means around their 10% and 90% points. Its count includes its share of the bonds, so a formally empty shell has one too.", "What a shell has below the lowest energy that is counted, as in the 2s bands of N, O and F, is left out, so its count can be short.", "In our tests against measurement (in arXiv:1505.05245 and arXiv:2007.11150), r²SCAN put the d states of Zn and Cd 1.6 to 3.2 eV too high.", "Energies are from the valence-band top, and states are counted down to −12 eV, or −17 for Rb 4p and Cd 4d. A shell may have gaps between its marks, so its centre is a mean and needn't be a level. Weight in a distant band can pull a mark far out, and the centre too.", "The shares of the highest filled and the lowest empty state are means over any states that are degenerate with them. Those within 0.3 eV can differ, since a flatter band nearby can outweigh that state.", "The rest of the states lies in shells that aren't named, such as most elements' outer s, or in no orbital, as between the atoms. Most metals' empty p shells aren't projected on, so their neighbours' counts and shares take in part of that weight.", "These states are calculated without spin–orbit coupling, which would split Rb 4p.", "The remaining notes are on the crystal's structure and ground state.", "The gap in r²SCAN is typically 20 to 30% too narrow, by our tests."], "caution": "The crystal's structure or ground state is in some doubt; see the notes after the results.", "structure": {"cell": {"a": 7.627, "c": 9.189}, "sites": [["Rb", "3a", 0, 0, 0], ["Cd", "3a", 0, 0, 0.4649], ["N", "9b", 0.1719, 0.3877, 0.3082], ["O", "9b", 0.0032, 0.2339, 0.2833], ["O", "9b", 0.1091, 0.7329, 0.4137]], "relaxed_in": "r²SCAN", "starting_structure": "a measured one from the Crystallography Open Database"}, "values": {"filled_shells": {"Rb 4p": {"electrons_per_atom": 6.0, "centre_eV": -9.54, "lower_mark_eV": -9.6, "upper_mark_eV": -9.0}, "Cd 4d": {"electrons_per_atom": 10.0, "centre_eV": -6.93, "lower_mark_eV": -8.0, "upper_mark_eV": -5.9}, "N 2p": {"electrons_per_atom": 2.6, "centre_eV": -6.73, "lower_mark_eV": -8.6, "upper_mark_eV": -1.8}, "O 2p": {"electrons_per_atom": 4.5, "centre_eV": -4.28, "lower_mark_eV": -9.0, "upper_mark_eV": -1.2}}, "shares_within_0.3_eV_of_the_valence_band_top_percent": {"O 2p": 60, "N 2p": 21, "Cd 4d": 3, "the rest": 16}, "shares_within_0.3_eV_of_the_conduction_band_bottom_percent": {"N 2p": 49, "O 2p": 47, "the rest": 4}, "shares_of_the_highest_filled_state_percent": {"O 2p": 60, "N 2p": 21, "Cd 4d": 4, "the rest": 16}, "shares_of_the_lowest_empty_state_percent": {"N 2p": 49, "O 2p": 46, "the rest": 5}}, "ground_state": {"method": "r²SCAN", "program": "our DFT code", "energy_above_hull_meV_per_atom": 98, "magnetic_order": "none"}, "notes_on_the_results": {"notes": ["The highest energy at which Rb 4p holds most of the states is −9.41 eV, and the next band begins 1.20 eV above that.", "The remaining notes are on the crystal's structure and ground state.", "Learned potentials relaxed some other structures of this formula and put them higher, and DFT didn't calculate them, so one may still be lower."]}, "run_times": {"this_property": ["Our DFT code, r²SCAN single point with density of states (11 atoms, 5×5×5 k-mesh, 11×11×11 k-mesh for the density of states): 23 s on 16 vCPUs (AMD EPYC)."]}}